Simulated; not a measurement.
{"formula": "KSrP", "space_group": "Pnma", "property": "electric field gradients and quadrupole couplings", "method": {"name": "r²SCAN+rVV10", "program": "dft", "known_error": "In our tests on 74 crystals, 83 quadrupole couplings of various elements lay typically 10% from the measured ones, and within 25% four times in five, though small ones can be far off."}, "notes": ["The gradients are for atoms at rest. Vzz is the tensor's principal value of largest size. A coupling is the size of eQVzz/h, for the isotope's tabulated quadrupole moment Q (Stone, IAEA, INDC(NDS)-0833, 2021).", "The remaining notes are on the crystal's structure and ground state.", "The gap in r²SCAN+rVV10 is typically 20 to 30% too narrow, by our tests."], "caution": "The crystal's structure or ground state is in some doubt; see the notes after the results.", "structure": {"cell": {"a": 10.328, "b": 5.214, "c": 7.466}, "sites": [["K", "4c", 0.0973, 0.25, 0.0407], ["Sr", "4c", 0.139, 0.25, 0.534], ["P", "4c", 0.3674, 0.25, 0.8031]], "relaxed_in": "r²SCAN+rVV10", "starting_structure": "a calculated one from the Alexandria database"}, "values": {"sites": {"K": {"Vzz_1e21_V_per_m2": -1.03, "asymmetry": 0.36, "Vzz_axis": "at 53° to its shortest bond (to P)", "isotope": "39K", "quadrupole_coupling_size_MHz": 1.51, "highest_NQR_line_MHz": 0.77}, "Sr": {"Vzz_1e21_V_per_m2": 2.62, "asymmetry": 0.47, "isotope": "87Sr", "quadrupole_coupling_size_MHz": 19.3, "highest_NQR_line_MHz": 3.16}, "P": {"Vzz_1e21_V_per_m2": 1.1, "asymmetry": 0.77}}}, "ground_state": {"method": "r²SCAN+rVV10", "program": "dft", "energy_above_hull_meV_per_atom": 27, "magnetic_order": "none"}, "notes_on_the_results": {"notes": ["The remaining notes are on the crystal's structure and ground state.", "The crystal lies 27 meV per atom above another structure of this formula, one from OQMD in space group Pnma too but with its atoms arranged differently."]}, "run_times": {"this_property": ["r²SCAN+rVV10 single point with electric field gradients (12 atoms, 96 k-points): 9 s on 4 vCPUs (AMD EPYC)."]}}